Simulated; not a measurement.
{"pair": "Al–Tc", "atomic_numbers": [13, 43], "series": ["Short-range repulsion between Al and another atom", "Short-range repulsion between Tc and another atom"], "about": "The energy of two neutral atoms as they're pushed together, over that of the separate atoms in the same method. It sets how an ion scatters and slows in plasma etching, sputtering and implantation. Each value is that of the lowest electronic state found with the nuclei at rest. A real collision can be too fast to stay in that state, and can eject electrons, and in a solid the neighbours change the last few eV.", "method": "All-electron calculations in PySCF, spin-unrestricted, with scalar relativity (spin-free X2C), Gaussian nuclei, density fitting and no spin–orbit coupling. The basis is Dyall's uncontracted all-electron triple-zeta one, to which we added even-tempered diffuse functions, and d and f functions in its gaps. It has no counterpoise correction. Of the functionals, r²SCAN is the main one, and only ωB97M-V has a term for dispersion.", "search": "At each distance r²SCAN searched the spins and the numbers of filled σ, π, δ and φ orbitals, in the like double-zeta basis, with real orbitals and the symmetry C2v. It moved one electron at a time, tried the neighbouring distances' configurations and orbitals, and tried opposite spins on the two atoms. The other methods ranked up to twelve of its configurations within 2 eV of its lowest, in that basis. Its own lowest few and each of theirs were then run in the triple-zeta basis, where each method gives its lowest. They all start from r²SCAN's orbitals, so they can miss a state that it puts higher or lacks, as where Hartree–Fock would part the two spins further, or slide into another of the same symmetry. No solution's stability was tested, so one may be a saddle point, and too high. For each free atom, up to eight within 2 eV were run in every method. A d-block atom was also run from every high-spin filling of its s and d orbitals, and of their hybrids. Under about 100 eV, Hartree–Fock then made a like search of its own for the pair, and gives the lower of its two results. MP2 and CCSD(T) weren't run on that search's states. Since r²SCAN doesn't keep Tc's d⁵s², every method, with MP2 and CCSD(T), was also run under about 15 eV from the free atoms' Hartree–Fock orbitals, with Tc in that state and any spins opposed, and gives its lowest result.", "correlated_methods": "CCSD(T) is unrestricted MP2 in the triple-zeta basis, plus the difference between CCSD(T) and MP2 in the double-zeta one, without its highest empty orbitals. For the pair it's the lowest over the configurations that are lowest in r²SCAN, ωB97M-V or MP2. A run with an amplitude over 0.6 has broken down, and isn't counted, for the pair or for an atom. CCSD(T) also needs the same Hartree–Fock determinant in both bases. So under 100 eV it isn't given where a jump in the difference between their MP2 correlation energies suggests otherwise, as at about 0.2% of points. MP2 and CCSD(T) correlate the outer 36 of the 56 electrons, and are given only at distances where a gap still lies between those and the rest. In MP2 tests of four heavy pairs that freeze shallow shells, that raised the repulsion by up to 4% at 20 to 110 eV, and by up to 16% at a few eV.", "formulas": "ZBL, Kr–C and Molière aren't calculations of this pair. They're the general screened Coulomb formulas that simulators of sputtering and implantation use, with the last two on Firsov's screening length, as in SDTrimSP's manual (Mutzke et al., report IPP 2019-02).", "numerical_checks": "A sample of 89 pairs was searched again, about twice as widely. Atoms with open d shells are the hardest to search, and there is one such atom in 39 of those pairs, and two in 14. Of the sample's 1845 distances, the second search was over 0.05 eV lower at 5 (at worst by 0.08 eV, for Mg–La at 2.2 Å, or 4% of its energy of 2.11 eV), and the first at 4 (at worst by 0.12 eV, for Br–Zr at 2 Å, or 7.1% of its energy of -1.67 eV). At 24 test geometries of 12 pairs, a much finer grid, exact integrals on the same density, and dropping fewer nearly dependent functions each moved r²SCAN's repulsion by at most 0.004 eV, and at most 0.7%.", "lab_check": "This sort of pair hasn't been checked against measurements, which we have only for pairs of noble gases. Pairs of noble gases missed our check against 26 curves of 14 pairs, which were fitted to the scattering of fast beams between 1954 and 1974, and mostly come from one review (Leonas, Sov. Phys. Usp. 15, 266 (1973)). At the middles of those curves, from 0.4 to 78 eV, r²SCAN's closest approach is off by a mean 5.4% (the mark was 5%, the signed mean is +3.7% and the worst 13%), CCSD(T)'s by 5.4% and the ZBL formula's by 9.7%. In its changes between pairs, of a mean 0.61 Å, r²SCAN is off by 21% (the mark was a third), with the right sign in 219 of the 222 over 0.1 Å.", "doubts": ["Some of these results are doubtful; see the notes after them."], "free_atoms_in_r²SCAN": {"Al": {"spin": 1, "highest_filled_level_eV": -3.33}, "Tc": {"spin": 5, "highest_filled_level_eV": -3.62}}, "energies_eV": [{"distance_Å": 0.2, "r²SCAN": 10260.0, "LDA": 10241.5, "PBE0": 10256.7, "ωB97M-V": 10261.1, "Hartree–Fock": 10273.4, "ZBL": 10132.3, "Kr–C": 10019.9, "Molière": 9725.1}, {"distance_Å": 0.25, "r²SCAN": 6291.0, "LDA": 6276.5, "PBE0": 6288.5, "ωB97M-V": 6291.9, "Hartree–Fock": 6300.5, "MP2": 6293.3, "CCSD(T)": 6294.5, "ZBL": 6264.7, "Kr–C": 6251.7, "Molière": 6195.1}, {"distance_Å": 0.3, "r²SCAN": 4106.8, "LDA": 4094.1, "PBE0": 4104.8, "ωB97M-V": 4107.6, "Hartree–Fock": 4115.1, "MP2": 4108.1, "CCSD(T)": 4109.3, "ZBL": 4098.6, "Kr–C": 4127.3, "Molière": 4214.2}, {"distance_Å": 0.35, "r²SCAN": 2836.7, "LDA": 2825.0, "PBE0": 2835.0, "ωB97M-V": 2837.3, "Hartree–Fock": 2845.2, "MP2": 2837.7, "CCSD(T)": 2839.0, "ZBL": 2796.1, "Kr–C": 2836.0, "Molière": 3001.0}, {"distance_Å": 0.4, "r²SCAN": 2042.9, "LDA": 2032.3, "PBE0": 2041.6, "ωB97M-V": 2043.5, "Hartree–Fock": 2052.5, "MP2": 2043.7, "CCSD(T)": 2045.2, "ZBL": 1971.1, "Kr–C": 2008.7, "Molière": 2208.1}, {"distance_Å": 0.45, "r²SCAN": 1483.3, "LDA": 1474.8, "PBE0": 1482.3, "ωB97M-V": 1483.9, "Hartree–Fock": 1491.8, "MP2": 1483.0, "CCSD(T)": 1484.6, "ZBL": 1426.7, "Kr–C": 1457.5, "Molière": 1663.9}, {"distance_Å": 0.5, "r²SCAN": 1079.5, "LDA": 1072.4, "PBE0": 1078.6, "ωB97M-V": 1079.9, "Hartree–Fock": 1086.0, "MP2": 1078.5, "CCSD(T)": 1079.8, "ZBL": 1055.3, "Kr–C": 1079.0, "Molière": 1276.2}, {"distance_Å": 0.6, "r²SCAN": 607.0, "LDA": 601.6, "PBE0": 606.5, "ωB97M-V": 607.3, "Hartree–Fock": 612.7, "MP2": 606.0, "CCSD(T)": 607.1, "ZBL": 607.7, "Kr–C": 620.6, "Molière": 779.6}, {"distance_Å": 0.7, "r²SCAN": 370.3, "LDA": 366.1, "PBE0": 370.1, "ωB97M-V": 370.8, "Hartree–Fock": 374.9, "MP2": 370.8, "CCSD(T)": 371.2, "ZBL": 368.7, "Kr–C": 375.5, "Molière": 492.7}, {"distance_Å": 0.8, "r²SCAN": 236.6, "LDA": 232.6, "PBE0": 236.4, "ωB97M-V": 236.8, "Hartree–Fock": 242.4, "MP2": 237.3, "CCSD(T)": 237.7, "ZBL": 232.4, "Kr–C": 236.2, "Molière": 318.7}, {"distance_Å": 0.9, "r²SCAN": 152.8, "LDA": 149.0, "PBE0": 152.5, "ωB97M-V": 152.7, "Hartree–Fock": 158.7, "MP2": 152.7, "CCSD(T)": 153.5, "ZBL": 151.0, "Kr–C": 153.0, "Molière": 209.6}, {"distance_Å": 1.0, "r²SCAN": 97.91, "LDA": 94.46, "PBE0": 97.6, "ωB97M-V": 97.76, "Hartree–Fock": 103.4, "MP2": 97.64, "CCSD(T)": 98.5, "ZBL": 100.5, "Kr–C": 101.5, "Molière": 139.7}, {"distance_Å": 1.1, "r²SCAN": 62.42, "LDA": 59.35, "PBE0": 62.16, "ωB97M-V": 62.19, "Hartree–Fock": 67.54, "MP2": 62.06, "CCSD(T)": 62.88, "ZBL": 68.22, "Kr–C": 68.48, "Molière": 94.02}, {"distance_Å": 1.2, "r²SCAN": 39.79, "LDA": 37.36, "PBE0": 39.84, "ωB97M-V": 39.79, "Hartree–Fock": 44.36, "MP2": 39.69, "CCSD(T)": 40.43, "ZBL": 47.16, "Kr–C": 46.87, "Molière": 63.81}, {"distance_Å": 1.3, "r²SCAN": 25.09, "LDA": 23.18, "PBE0": 25.2, "ωB97M-V": 25.28, "Hartree–Fock": 29.36, "MP2": 25.14, "CCSD(T)": 25.88, "ZBL": 33.12, "Kr–C": 32.43, "Molière": 43.62}, {"distance_Å": 1.4, "r²SCAN": 15.7, "LDA": 13.99, "PBE0": 15.83, "ωB97M-V": 15.85, "Hartree–Fock": 19.28, "MP2": 15.63, "CCSD(T)": 16.45, "ZBL": 23.6, "Kr–C": 22.64, "Molière": 29.99}, {"distance_Å": 1.5, "r²SCAN": 9.546, "LDA": 7.711, "PBE0": 9.589, "ωB97M-V": 9.424, "Hartree–Fock": 12.79, "MP2": 9.328, "CCSD(T)": 10.08, "ZBL": 17.05, "Kr–C": 15.92, "Molière": 20.73}, {"distance_Å": 1.6, "r²SCAN": 5.247, "LDA": 3.653, "PBE0": 5.371, "ωB97M-V": 5.212, "Hartree–Fock": 8.539, "MP2": 5.249, "CCSD(T)": 5.873, "ZBL": 12.46, "Kr–C": 11.26, "Molière": 14.39}, {"distance_Å": 1.8, "r²SCAN": 0.428, "LDA": -0.711, "PBE0": 0.677, "ωB97M-V": 0.779, "Hartree–Fock": 3.755, "MP2": 0.804, "CCSD(T)": 1.306, "ZBL": 6.891, "Kr–C": 5.712, "Molière": 7.013}, {"distance_Å": 2.0, "r²SCAN": -1.627, "LDA": -2.528, "PBE0": -1.372, "ωB97M-V": -0.913, "Hartree–Fock": 1.494, "MP2": -0.498, "CCSD(T)": -0.662, "ZBL": 3.96, "Kr–C": 2.94, "Molière": 3.461}, {"distance_Å": 2.2, "r²SCAN": -2.305, "LDA": -3.12, "PBE0": -2.046, "ωB97M-V": -1.552, "Hartree–Fock": 0.477, "MP2": -0.841, "CCSD(T)": -1.272, "ZBL": 2.349, "Kr–C": 1.53, "Molière": 1.725}], "closest_approach": {"about": "The turning point of a head-on collision with that energy in the centre-of-mass frame, by interpolating each method's energies.", "values": [{"energy_eV": 1, "distance_Å": {"r²SCAN": 1.765, "LDA": 1.7, "PBE0": 1.779, "ωB97M-V": 1.783, "Hartree–Fock": 2.075, "MP2": 1.783, "CCSD(T)": 1.822, "ZBL": 2.55, "Kr–C": 2.332, "Molière": 2.358}, "formulas'_errors_in_%_of_r²SCAN's_distance": {"ZBL": 44.5, "Kr–C": 32.1, "Molière": 33.6}, "of_the_methods_but_Hartree–Fock": {"spread_in_%_of_r²SCAN's_distance": 6.9, "against_ZBL": "all stop the atoms closer together"}}, {"energy_eV": 3, "distance_Å": {"r²SCAN": 1.673, "LDA": 1.621, "PBE0": 1.681, "ωB97M-V": 1.677, "Hartree–Fock": 1.851, "MP2": 1.675, "CCSD(T)": 1.705, "ZBL": 2.105, "Kr–C": 1.994, "Molière": 2.041}, "formulas'_errors_in_%_of_r²SCAN's_distance": {"ZBL": 25.8, "Kr–C": 19.2, "Molière": 22.0}, "of_the_methods_but_Hartree–Fock": {"spread_in_%_of_r²SCAN's_distance": 5.0, "against_ZBL": "all stop the atoms closer together"}}, {"energy_eV": 10, "distance_Å": {"r²SCAN": 1.491, "LDA": 1.459, "PBE0": 1.492, "ωB97M-V": 1.489, "Hartree–Fock": 1.561, "MP2": 1.487, "CCSD(T)": 1.502, "ZBL": 1.673, "Kr–C": 1.635, "Molière": 1.701}, "formulas'_errors_in_%_of_r²SCAN's_distance": {"ZBL": 12.2, "Kr–C": 9.6, "Molière": 14.1}, "of_the_methods_but_Hartree–Fock": {"spread_in_%_of_r²SCAN's_distance": 2.9, "against_ZBL": "all stop the atoms closer together"}}, {"energy_eV": 30, "distance_Å": {"r²SCAN": 1.261, "LDA": 1.246, "PBE0": 1.262, "ωB97M-V": 1.263, "Hartree–Fock": 1.295, "MP2": 1.262, "CCSD(T)": 1.267, "ZBL": 1.329, "Kr–C": 1.321, "Molière": 1.4}, "formulas'_errors_in_%_of_r²SCAN's_distance": {"ZBL": 5.3, "Kr–C": 4.8, "Molière": 11.0}, "of_the_methods_but_Hartree–Fock": {"spread_in_%_of_r²SCAN's_distance": 1.6, "against_ZBL": "all stop the atoms closer together"}}, {"energy_eV": 100, "distance_Å": {"r²SCAN": 0.995, "LDA": 0.988, "PBE0": 0.995, "ωB97M-V": 0.995, "Hartree–Fock": 1.008, "MP2": 0.995, "CCSD(T)": 0.997, "ZBL": 1.001, "Kr–C": 1.004, "Molière": 1.084}, "formulas'_errors_in_%_of_r²SCAN's_distance": {"ZBL": 0.6, "Kr–C": 0.8, "Molière": 8.9}, "of_the_methods_but_Hartree–Fock": {"spread_in_%_of_r²SCAN's_distance": 0.9, "against_ZBL": "all stop the atoms closer together"}}, {"energy_eV": 300, "distance_Å": {"r²SCAN": 0.746, "LDA": 0.743, "PBE0": 0.746, "ωB97M-V": 0.747, "Hartree–Fock": 0.75, "MP2": 0.747, "CCSD(T)": 0.747, "ZBL": 0.744, "Kr–C": 0.748, "Molière": 0.814}, "formulas'_errors_in_%_of_r²SCAN's_distance": {"ZBL": -0.3, "Kr–C": 0.2, "Molière": 9.1}, "of_the_methods_but_Hartree–Fock": {"spread_in_%_of_r²SCAN's_distance": 0.5, "against_ZBL": "they disagree on the sign"}}, {"energy_eV": 1000, "distance_Å": {"r²SCAN": 0.513, "LDA": 0.511, "PBE0": 0.512, "ωB97M-V": 0.513, "Hartree–Fock": 0.514, "MP2": 0.512, "CCSD(T)": 0.513, "ZBL": 0.509, "Kr–C": 0.513, "Molière": 0.548}, "formulas'_errors_in_%_of_r²SCAN's_distance": {"ZBL": -0.6, "Kr–C": 0.1, "Molière": 7.0}, "of_the_methods_but_Hartree–Fock": {"spread_in_%_of_r²SCAN's_distance": 0.2, "against_ZBL": "all stop the atoms farther apart"}}, {"energy_eV": 3000, "distance_Å": {"r²SCAN": 0.342, "LDA": 0.3415, "PBE0": 0.3419, "ωB97M-V": 0.342, "Hartree–Fock": 0.3424, "MP2": 0.3421, "CCSD(T)": 0.3421, "ZBL": 0.3404, "Kr–C": 0.3422, "Molière": 0.3501}, "formulas'_errors_in_%_of_r²SCAN's_distance": {"ZBL": -0.5, "Kr–C": 0.1, "Molière": 2.3}, "of_the_methods_but_Hartree–Fock": {"spread_in_%_of_r²SCAN's_distance": 0.2, "against_ZBL": "all stop the atoms farther apart"}}]}, "momentum_transfer_cross_section": {"about": "The classical scattering integral of 1 − cos θ over the impact area, at that energy in the centre-of-mass frame, by our own quadrature. A calculated curve counts only where it's positive, so the pair's attraction is left out. The nuclear stopping is the energy that the moving atom loses to one at rest, integrated over the impact area, and so is that area times half its loss in a head-on collision. It's for the elements' mean masses, and leaves out electronic stopping.", "values": [{"energy_eV": 100, "area_Å²": {"r²SCAN": 3.65, "LDA": 3.59, "PBE0": 3.65, "ωB97M-V": 3.65, "Hartree–Fock": 3.75, "MP2": 3.64, "CCSD(T)": 3.66, "ZBL": 3.75, "Kr–C": 3.77, "Molière": 4.34}, "formulas'_errors_in_%_of_r²SCAN's_area": {"ZBL": 2.8, "Kr–C": 3.2, "Molière": 18.9}, "nuclear_stopping": {"Al on Tc": {"energy_in_the_laboratory_eV": 128, "eV_Å²": {"r²SCAN": 158.0, "ZBL": 162.0}}, "Tc on Al": {"energy_in_the_laboratory_eV": 463, "eV_Å²": {"r²SCAN": 573.0, "ZBL": 589.0}}}}, {"energy_eV": 300, "area_Å²": {"r²SCAN": 2.18, "LDA": 2.16, "PBE0": 2.18, "ωB97M-V": 2.18, "Hartree–Fock": 2.21, "MP2": 2.18, "CCSD(T)": 2.18, "ZBL": 2.14, "Kr–C": 2.17, "Molière": 2.56}, "formulas'_errors_in_%_of_r²SCAN's_area": {"ZBL": -1.6, "Kr–C": -0.6, "Molière": 17.7}, "nuclear_stopping": {"Al on Tc": {"energy_in_the_laboratory_eV": 383, "eV_Å²": {"r²SCAN": 282.0, "ZBL": 278.0}}, "Tc on Al": {"energy_in_the_laboratory_eV": 1389, "eV_Å²": {"r²SCAN": 1020.0, "ZBL": 1010.0}}}}, {"energy_eV": 1000, "area_Å²": {"r²SCAN": 1.06, "LDA": 1.06, "PBE0": 1.06, "ωB97M-V": 1.06, "Hartree–Fock": 1.07, "MP2": 1.06, "CCSD(T)": 1.06, "ZBL": 1.05, "Kr–C": 1.07, "Molière": 1.25}, "formulas'_errors_in_%_of_r²SCAN's_area": {"ZBL": -0.9, "Kr–C": 0.5, "Molière": 17.7}, "nuclear_stopping": {"Al on Tc": {"energy_in_the_laboratory_eV": 1276, "eV_Å²": {"r²SCAN": 459.0, "ZBL": 455.0}}, "Tc on Al": {"energy_in_the_laboratory_eV": 4629, "eV_Å²": {"r²SCAN": 1660.0, "ZBL": 1650.0}}}}, {"energy_eV": 3000, "area_Å²": {"r²SCAN": 0.507, "LDA": 0.505, "PBE0": 0.507, "ωB97M-V": 0.507, "Hartree–Fock": 0.508, "MP2": 0.507, "CCSD(T)": 0.507, "ZBL": 0.496, "Kr–C": 0.503, "Molière": 0.552}, "formulas'_errors_in_%_of_r²SCAN's_area": {"ZBL": -2.2, "Kr–C": -0.8, "Molière": 8.9}, "nuclear_stopping": {"Al on Tc": {"energy_in_the_laboratory_eV": 3827, "eV_Å²": {"r²SCAN": 657.0, "ZBL": 643.0}}, "Tc on Al": {"energy_in_the_laboratory_eV": 13886, "eV_Å²": {"r²SCAN": 2390.0, "ZBL": 2330.0}}}}]}, "electronic_states": {"about": "In r²SCAN. The screening is the energy as a share of the bare nuclei's repulsion. The spin is the excess of electrons with one spin over those with the other, or 2S. Where S² is well over S(S + 1), the determinant mixes several spin states, and its spin needn't be the true ground state's. Other methods' spins are given where their lowest configuration's differs. A dipole is positive if the second atom's end is. The next configuration's energy is over the lowest's, and is given only where one that was run lies within 1 eV. It has to differ in its numbers of σ, π, δ or φ electrons, or of doubly filled orbitals.", "values": [{"distance_Å": 0.2, "screening": 0.255, "electrons": "23 σ, 25 π, 8 δ", "spin": 2, "S²": 2.0, "highest_filled_level_eV": -3.54, "dipole_D": -0.71, "spin_in_other_methods": {"LDA": 0, "ωB97M-V": 0}, "next_configuration_eV": 0.3, "starts_tried": 11}, {"distance_Å": 0.25, "screening": 0.195, "electrons": "23 σ, 25 π, 8 δ", "spin": 2, "S²": 2.0, "highest_filled_level_eV": -3.44, "dipole_D": -1.36, "spin_in_other_methods": {"LDA": 0, "ωB97M-V": 0, "MP2": 0, "CCSD(T)": 0}, "next_configuration_eV": 0.26, "starts_tried": 12}, {"distance_Å": 0.3, "screening": 0.153, "electrons": "23 σ, 25 π, 8 δ", "spin": 2, "S²": 2.0, "highest_filled_level_eV": -3.35, "dipole_D": -1.79, "spin_in_other_methods": {"LDA": 0, "ωB97M-V": 0, "MP2": 0, "CCSD(T)": 0}, "next_configuration_eV": 0.16, "starts_tried": 12}, {"distance_Å": 0.35, "screening": 0.123, "electrons": "23 σ, 25 π, 8 δ", "spin": 2, "S²": 2.0, "highest_filled_level_eV": -3.28, "dipole_D": -2.03, "spin_in_other_methods": {"LDA": 0, "PBE0": 0, "ωB97M-V": 0, "MP2": 0, "CCSD(T)": 0}, "next_configuration_eV": 0.0, "starts_tried": 11}, {"distance_Å": 0.4, "screening": 0.102, "electrons": "24 σ, 24 π, 8 δ", "spin": 0, "S²": 0.0, "highest_filled_level_eV": -3.54, "dipole_D": -5.3, "spin_in_other_methods": {"Hartree–Fock": 2}, "next_configuration_eV": 0.2, "starts_tried": 11}, {"distance_Å": 0.45, "screening": 0.0829, "electrons": "24 σ, 24 π, 8 δ", "spin": 0, "S²": 0.0, "highest_filled_level_eV": -5.1, "dipole_D": 2.64, "starts_tried": 9}, {"distance_Å": 0.5, "screening": 0.0671, "electrons": "24 σ, 24 π, 8 δ", "spin": 0, "S²": 0.0, "highest_filled_level_eV": -5.15, "dipole_D": 4.61, "starts_tried": 10}, {"distance_Å": 0.6, "screening": 0.0452, "electrons": "24 σ, 24 π, 8 δ", "spin": 0, "S²": 0.0, "highest_filled_level_eV": -4.56, "dipole_D": 5.13, "starts_tried": 11}, {"distance_Å": 0.7, "screening": 0.0322, "electrons": "24 σ, 24 π, 8 δ", "spin": 0, "S²": 1.2, "highest_filled_level_eV": -4.8, "dipole_D": 3.23, "next_configuration_eV": 0.71, "starts_tried": 18}, {"distance_Å": 0.8, "screening": 0.0235, "electrons": "24 σ, 24 π, 8 δ", "spin": 0, "S²": 0.38, "highest_filled_level_eV": -4.16, "dipole_D": 1.94, "spin_in_other_methods": {"Hartree–Fock": 2}, "next_configuration_eV": 0.83, "starts_tried": 11}, {"distance_Å": 0.9, "screening": 0.0171, "electrons": "24 σ, 24 π, 8 δ", "spin": 0, "S²": 0.0, "highest_filled_level_eV": -4.54, "dipole_D": 0.88, "starts_tried": 16}, {"distance_Å": 1.0, "screening": 0.0122, "electrons": "24 σ, 24 π, 8 δ", "spin": 0, "S²": 0.0, "highest_filled_level_eV": -4.25, "dipole_D": 0.74, "starts_tried": 16}, {"distance_Å": 1.1, "screening": 0.00853, "electrons": "24 σ, 24 π, 8 δ", "spin": 0, "S²": 0.0, "highest_filled_level_eV": -3.63, "dipole_D": 0.88, "next_configuration_eV": 0.55, "starts_tried": 18}, {"distance_Å": 1.2, "screening": 0.00593, "electrons": "25 σ, 24 π, 7 δ", "spin": 2, "S²": 2.01, "highest_filled_level_eV": -3.91, "dipole_D": 2.58, "spin_in_other_methods": {"LDA": 0, "ωB97M-V": 0, "MP2": 0, "CCSD(T)": 0}, "next_configuration_eV": 0.31, "starts_tried": 15}, {"distance_Å": 1.3, "screening": 0.00405, "electrons": "25 σ, 24 π, 7 δ", "spin": 2, "S²": 2.01, "highest_filled_level_eV": -3.58, "dipole_D": 2.09, "spin_in_other_methods": {"Hartree–Fock": 4}, "next_configuration_eV": 0.92, "starts_tried": 16}, {"distance_Å": 1.4, "screening": 0.00273, "electrons": "25 σ, 24 π, 7 δ", "spin": 2, "S²": 2.01, "highest_filled_level_eV": -3.17, "dipole_D": 1.63, "spin_in_other_methods": {"Hartree–Fock": 4}, "next_configuration_eV": 0.33, "starts_tried": 20}, {"distance_Å": 1.5, "screening": 0.00178, "electrons": "26 σ, 24 π, 6 δ", "spin": 4, "S²": 6.03, "highest_filled_level_eV": -3.88, "dipole_D": -0.23, "spin_in_other_methods": {"LDA": 2, "PBE0": 2, "ωB97M-V": 2, "MP2": 2, "CCSD(T)": 2}, "next_configuration_eV": 0.06, "starts_tried": 19}, {"distance_Å": 1.6, "screening": 0.00104, "electrons": "26 σ, 24 π, 6 δ", "spin": 4, "S²": 6.04, "highest_filled_level_eV": -3.99, "dipole_D": 0.01, "spin_in_other_methods": {"LDA": 2, "PBE0": 2, "ωB97M-V": 2, "MP2": 2, "CCSD(T)": 2}, "next_configuration_eV": 0.1, "starts_tried": 18}, {"distance_Å": 1.8, "screening": 9.58e-05, "electrons": "26 σ, 24 π, 6 δ", "spin": 4, "S²": 6.07, "highest_filled_level_eV": -4.23, "dipole_D": 0.28, "spin_in_other_methods": {"LDA": 2, "ωB97M-V": 2, "MP2": 2}, "next_configuration_eV": 0.19, "starts_tried": 19}, {"distance_Å": 2.0, "screening": -0.000404, "electrons": "26 σ, 24 π, 6 δ", "spin": 4, "S²": 6.14, "highest_filled_level_eV": -4.45, "dipole_D": 0.44, "next_configuration_eV": 0.87, "starts_tried": 20}, {"distance_Å": 2.2, "screening": -0.00063, "electrons": "26 σ, 24 π, 6 δ", "spin": 4, "S²": 6.26, "highest_filled_level_eV": -4.41, "dipole_D": 0.55, "next_configuration_eV": 0.54, "starts_tried": 17}]}, "convergence_with_the_basis": [{"distance_Å": 0.35, "r²SCAN_eV": {"double_zeta": 2861.4, "triple_zeta": 2836.7, "quadruple_zeta": 2834.1}, "triple_over_quadruple_in_%": 0.1}, {"distance_Å": 0.7, "r²SCAN_eV": {"double_zeta": 373.0, "triple_zeta": 370.3, "quadruple_zeta": 369.6}, "triple_over_quadruple_in_%": 0.2}, {"distance_Å": 1.3, "r²SCAN_eV": {"double_zeta": 25.48, "triple_zeta": 25.09, "quadruple_zeta": 25.04}, "triple_over_quadruple_in_%": 0.2}, {"distance_Å": 1.6, "r²SCAN_eV": {"double_zeta": 5.351, "triple_zeta": 5.247, "quadruple_zeta": 5.235}, "triple_over_quadruple_in_%": 0.2}], "against_VASP": {"about": "How close VASP's PAW files can come. These are other runs than those above: r²SCAN without spin and with Fermi smearing of 0.3 eV, for the pair and its atoms, so that both codes treat spin and occupations alike. The values are free energies. VASP had its PBE-made files, a cubic box of 11 Å and the stated cutoff. Its error is against PySCF with all electrons, and includes those of its frozen cores, its overlapping spheres, its cutoff and its box, and that of PySCF's basis. The box's reached 3.5% in tests with Cs, at 3 eV. VASP's error is given as a percentage only where the all-electron repulsion is over 3 eV. A null is a run that didn't converge or finish, as VASP's may not where its spheres overlap far.", "values": [{"distance_Å": 0.8, "all_electrons_eV": 234.2, "VASP_eV": {"Al and Tc at 400 eV": 44.54, "Al and Tc_pv at 400 eV": 89.23, "Al_sv_GW and Tc_sv_GW at 900 eV": null}, "error_in_%": {"Al and Tc at 400 eV": -81.0, "Al and Tc_pv at 400 eV": -61.9}}, {"distance_Å": 0.9, "all_electrons_eV": 150.4, "VASP_eV": {"Al and Tc at 400 eV": 32.81, "Al and Tc_pv at 400 eV": 64.81, "Al_sv_GW and Tc_sv_GW at 900 eV": null}, "error_in_%": {"Al and Tc at 400 eV": -78.2, "Al and Tc_pv at 400 eV": -56.9}}, {"distance_Å": 1.0, "all_electrons_eV": 95.54, "VASP_eV": {"Al and Tc at 400 eV": 25.53, "Al and Tc_pv at 400 eV": 48.5, "Al_sv_GW and Tc_sv_GW at 900 eV": 73.42}, "error_in_%": {"Al and Tc at 400 eV": -73.3, "Al and Tc_pv at 400 eV": -49.2, "Al_sv_GW and Tc_sv_GW at 900 eV": -23.2}}, {"distance_Å": 1.1, "all_electrons_eV": 59.95, "VASP_eV": {"Al and Tc at 400 eV": 20.4, "Al and Tc_pv at 400 eV": 36.53, "Al_sv_GW and Tc_sv_GW at 900 eV": 54.72}, "error_in_%": {"Al and Tc at 400 eV": -66.0, "Al and Tc_pv at 400 eV": -39.1, "Al_sv_GW and Tc_sv_GW at 900 eV": -8.7}}, {"distance_Å": 1.2, "all_electrons_eV": 37.4, "VASP_eV": {"Al and Tc at 400 eV": 16.1, "Al and Tc_pv at 400 eV": 26.88, "Al_sv_GW and Tc_sv_GW at 900 eV": 36.84}, "error_in_%": {"Al and Tc at 400 eV": -56.9, "Al and Tc_pv at 400 eV": -28.1, "Al_sv_GW and Tc_sv_GW at 900 eV": -1.5}}, {"distance_Å": 1.3, "all_electrons_eV": 23.1, "VASP_eV": {"Al and Tc at 400 eV": 12.11, "Al and Tc_pv at 400 eV": 18.82, "Al_sv_GW and Tc_sv_GW at 900 eV": 23.44}, "error_in_%": {"Al and Tc at 400 eV": -47.6, "Al and Tc_pv at 400 eV": -18.5, "Al_sv_GW and Tc_sv_GW at 900 eV": 1.5}}, {"distance_Å": 1.4, "all_electrons_eV": 13.77, "VASP_eV": {"Al and Tc at 400 eV": 8.421, "Al and Tc_pv at 400 eV": 12.25, "Al_sv_GW and Tc_sv_GW at 900 eV": 14.07}, "error_in_%": {"Al and Tc at 400 eV": -38.8, "Al and Tc_pv at 400 eV": -11.0, "Al_sv_GW and Tc_sv_GW at 900 eV": 2.2}}, {"distance_Å": 1.5, "all_electrons_eV": 7.58, "VASP_eV": {"Al and Tc at 400 eV": 5.161, "Al and Tc_pv at 400 eV": 7.165, "Al_sv_GW and Tc_sv_GW at 900 eV": 7.764}, "error_in_%": {"Al and Tc at 400 eV": -31.9, "Al and Tc_pv at 400 eV": -5.5, "Al_sv_GW and Tc_sv_GW at 900 eV": 2.4}}, {"distance_Å": 1.6, "all_electrons_eV": 3.485, "VASP_eV": {"Al and Tc at 400 eV": 2.473, "Al and Tc_pv at 400 eV": 3.434, "Al_sv_GW and Tc_sv_GW at 900 eV": 3.586}, "error_in_%": {"Al and Tc at 400 eV": -29.0, "Al and Tc_pv at 400 eV": -1.5, "Al_sv_GW and Tc_sv_GW at 900 eV": 2.9}}, {"distance_Å": 1.8, "all_electrons_eV": -0.961, "VASP_eV": {"Al and Tc at 400 eV": -1.087, "Al and Tc_pv at 400 eV": -0.925, "Al_sv_GW and Tc_sv_GW at 900 eV": -0.931}}, {"distance_Å": 2.0, "all_electrons_eV": -2.731, "VASP_eV": {"Al and Tc at 400 eV": -2.711, "Al and Tc_pv at 400 eV": -2.71, "Al_sv_GW and Tc_sv_GW at 900 eV": -2.72}}]}, "notes_on_the_results": {"doubts": ["r²SCAN's lowest free Tc atom has a hybrid of s and dz², where Hartree–Fock's and CCSD(T)'s is d⁵s². So their curves end in unlike atoms, and r²SCAN's last few eV are less sure, as are the formulas' errors against them.", "At 1.5 Å a coupled-cluster amplitude is over 0.25, so one determinant describes the pair poorly, and MP2 and CCSD(T) are less sure there."]}, "run_times": ["a free atom's levels in PySCF, in r²SCAN and then Hartree–Fock, to choose its frozen core, 2 runs (1 atoms): 2 to 6 s each on 16 vCPUs (AMD EPYC).", "all-electron runs of a free atom in PySCF: a search of its configurations in r²SCAN, and then LDA, PBE0, ωB97M-V, Hartree–Fock, MP2 and CCSD(T), 2 runs (1 atoms): 10 to 303 s each on 16 vCPUs (AMD EPYC).", "all-electron runs of the pair at each distance in PySCF: a search of its configurations in r²SCAN, and then LDA, PBE0, ωB97M-V, Hartree–Fock, MP2 and CCSD(T) (2 atoms): 4,537 s on 32 vCPUs (AMD EPYC).", "a search of the pair's configurations, in all-electron Hartree–Fock in PySCF (2 atoms): 1,192 s on 16 vCPUs (AMD EPYC).", "all-electron runs of a free atom in PySCF, from each high-spin filling of its s and d orbitals: r²SCAN, LDA, PBE0, ωB97M-V, Hartree–Fock, MP2 and CCSD(T) (1 atoms): 911 s on 16 vCPUs (AMD EPYC).", "all-electron runs of the pair in PySCF, in each method, from its free atoms' Hartree–Fock orbitals (2 atoms): 2,633 s on 16 vCPUs (Intel Xeon).", "all-electron r²SCAN single points without spin in PySCF, of the pair and its atoms (2 atoms): 84 s on 16 vCPUs (AMD EPYC)."]}